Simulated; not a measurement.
{"formula": "CoPd2Pt", "space_group": "P4mm", "property": "magnetocrystalline anisotropy and orbital moments", "method": {"name": "r²SCAN with spin–orbit coupling, in the projected form, by second variation, summed by tetrahedra", "program": "dft", "known_error": "On 20 ferromagnetic metals in our tests, given their measured structures and orders, it had the measured easy direction for 16 and the anisotropy constant within a factor of two for 10, but another order can reverse its sign. r²SCAN has no unique form for spins that can tilt. On 60 random magnets with small cells, in the DFT code but with smearing, older PAW data and coarser k-meshes, the spin–orbit part in its multicollinear form, which we trust less, differed from the projected form's by a median of 21%, and had the other sign for 6. In the projected form, second variation came within 10% of self-consistent runs for 56 of the 58 of those that had both."}, "notes": ["The anisotropy field is 2K/M, the magnetic hardness is √(K/μ₀M²), and the bound on the energy product is for a coercivity as large as that field.", "With so heavy an element, second variation can be a third off a self-consistent result.", "The anisotropy is for 0 K, and includes the dipolar energy. We haven't tested the orbital moments against measurements.", "An element's sites are numbered as they come in the structure.", "The remaining notes are on the crystal's structure and ground state.", "r²SCAN puts the magnetic metals Cr, Fe and Co too low in energy beside many of their compounds, so one that has been made can seem unstable, most of all where that element is among its competing phases.", "r²SCAN can give a metal moments that are too large, or that the real one lacks, and can choose the wrong order."], "structure": {"cell": {"a": 2.713, "c": 7.678}, "sites": [["Co", "1a", 0, 0, 0], ["Pd", "1a", 0, 0, 0.4997], ["Pd", "1b", 0.5, 0.5, 0.2325], ["Pt", "1b", 0.5, 0.5, 0.7695]], "relaxed_in": "r²SCAN", "starting_structure": "a calculated one from the Alexandria database"}, "values": {"anisotropy_constant_MJ_per_m3": 3.07, "anisotropy_energy_meV_per_magnetic_atom": 1.1, "easy_axis": "c", "direction_is_clear_of_the_k_point_error": true, "anisotropy_field_T": 12, "magnetic_hardness_parameter": 3.14, "bound_on_the_energy_product_kJ_per_m3": 78, "spin_magnetisation_T": 0.63, "orbital_moments_μB": {"spins along c": {"Co": 0.098, "Pd1": 0.018, "Pd2": 0.038, "Pt": 0.077}, "spins along a": {"Co": 0.062, "Pd1": 0.006, "Pd2": 0.035, "Pt": 0.101}}}, "ground_state": {"method": "r²SCAN", "program": "dft", "energy_above_hull_meV_per_atom": 5, "magnetic_order": "ferromagnetic"}, "notes_on_the_results": {"notes": ["Spin–orbit coupling is added to the collinear state by second variation. In r²SCAN the spin moments within atomic spheres are Co 2.27, Pd1 0.19, Pd2 0.37, Pt 0.35 μB. The magnetic atoms are taken to be those of Co.", "The easy axis is c. Spins at right angles to it, along a, cost 1.08 meV per magnetic atom more, so K = 3.07 MJ/m³, to within about 0.22 from the k-points and how they are summed.", "In meV per magnetic atom, the energy along a less that along c is made of +1.14 from spin–orbit coupling in second variation with smearing, −0.02 from removing the smearing and −0.05 from the dipolar fields between the atoms (without a sample's shape). Half the change in each element's spin–orbit energy is Co +0.16, Pd −0.02, Pt +1.22. That splits what two elements cause together equally between them, and would add up to the first part if second order were exact.", "Orbital moments are means over a site's atoms, projected on orthogonalised (Löwdin) atomic orbitals, in second variation, and positive where parallel to the atom's spin.", "The dipolar part is summed over the spin density of the run without spin–orbit coupling. It leaves out each atom's field on itself, taking an atom to be all the points that lie nearest to it.", "In its projected form, r²SCAN sees the spin density only along the direction that is being tested, so a tilt of the spins away from that direction has no exchange field.", "By the DFT code's own check, the state without spin–orbit coupling may be unstable. No lower one was sought, and it could have another anisotropy.", "The finest k-mesh has 26,460 points. The directions' energies are summed on it by tetrahedra, which have no smearing but converge more slowly with the k-mesh. The density, the spin and orbital moments and the elements' shares have a Gaussian smearing of 0.1 eV. The PAW data and the cutoff, of 627 eV, are the defaults of the DFT code."]}, "run_times": {"this_property": ["r²SCAN single point (4 atoms, 980 k-points, spin-polarised): 22 s on 4 vCPUs (Intel Xeon).", "NumPy and SciPy, dipolar sum over the spin density: 1 s on 4 vCPUs (Intel Xeon).", "r²SCAN single point with force-theorem magnetic anisotropy, continued from the converged state, 2 runs (4 atoms, 980 k-points, spin-polarised): 2.5 min (7,840-point k-mesh for the non-self-consistent bands) and 5.5 min (26,460-point k-mesh for the non-self-consistent bands) on 4 vCPUs (Intel Xeon).", "Together these used 34 vCPU-minutes."]}}